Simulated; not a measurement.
{"film": "amorphous In–Ga–Zn oxide (In:Ga:Zn = 2:1:2)", "defect": "one H in an oxygen vacancy", "method": "Plane-wave PAW DFT in VASP 6.6.1, with the potentials In_d, Ga_d_GW, Zn, O and H, at 450 eV, in a periodic amorphous cell of about 72 metal atoms, made self-consistent at the one k-point (¼, ¼, ¼). Each run begins with a rough one in PBEsol, which in a charged cell gives a BRMIX warning, as it starts from neutral atoms. Every run is a single point at a structure that r²SCAN relaxed in our DFT code, in a cell that a learned potential had quenched. A defect's structure is a minimum from a search about one site. It needn't be the lowest there, nor its charge the stable one. The cell has one defect for about 100 O, and a uniform background cancels any charge. Its O are matched to the perfect film's by the least movement, which also names any vacant site, and a distance from the defect is from the nearest of that site and its H. r²SCAN and LAK are meta-GGAs, and HSE06 is a screened hybrid. A quadrupole coupling, as NMR sees it, is C_Q = eQV_zz/h, where V_zz is the largest principal value in size of the electric field gradient at the nucleus, with the atoms at rest and no spin. η is that tensor's asymmetry, from 0 to 1, and near 1 the sign of C_Q means little. Q is 2.85783 for ²H, −25.58 for ¹⁷O, 772 for ¹¹⁵In, 107 for ⁷¹Ga and 122 for ⁶⁷Zn, in mb (Pyykkö, Mol. Phys. 116, 1328, 2018), the last good to 8%. The cores are frozen, so their polarisation is left out. The atoms described are any H, any hydroxyl's O, the nearest metal to any H on metal and, where electrons are trapped, the nearby metal or pair of metals whose spheres gain most s electrons in r²SCAN. Beside an H, those must also match the metals that hold the electrons in our DFT code. If that leaves no O or no metal, the most changed one is added, which is that within 4 Å whose 1s level the defect moves most, up or down. In, Ga and Zn count as bonded to O within 2.65, 2.35 and 2.5 Å, and to H within 2.45, 2.2 and 2.25, and H to O within 1.3.", "film's_making": "The film is modelled by 7 cubic, periodic and stoichiometric cells of 161 atoms, with no surface and no hydrogen of their own. A learned potential cooled each from a melt, at 10 K/ps from 1,900 to 700 K, at no pressure. 1 more of this film's cells was dropped for beginning to crystallise. r²SCAN relaxed the cells to zero pressure, though a cube keeps a shear stress of about 1 GPa, and aged them: it put a vacancy (neutral, and +2) or a proton at each O, or a hydride beside each metal atom, relaxed, undid that and relaxed again, and kept any form that was over 0.04 eV lower with no O–O or metal–metal bond. A wider search can still find lower ones. A sputtered or ALD film isn't made so, and its structure may differ.", "known_errors": "Against PySCF's r²SCAN with all electrons in 11 small molecules, the gradients at In, Ga and Zn were on average 10 to 12% too small with the usual potentials, and 2 to 4% with semicore ones, which free the next s and p shells. With either they were about 4% too small at O, and 3% too large at H. In four cells of amorphous InGaZnO₄, semicore potentials raised In's by 10%, Ga's by 9% and Zn's by 4%. No value here is corrected for that. In five defects' cells with the usual potentials, a cutoff of 600 eV or four k-points moved an element's in r²SCAN by under 1% on average. No larger cell was tried, and no second code has repeated a film.", "lab_check": "Against seven measured couplings of Zn, Ga and O in crystalline oxides and hydroxides, r²SCAN's median miss was 20%, which misses our bar of 15%, LAK's 20% and HSE06's 18%. r²SCAN's were 20 to 26% too small at three Ga, 43% at the one Zn, and up to 17% too large at three O. With semicore potentials, which we tried afterwards, its median miss was 18%. We found none at In or H, or in a film.", "series": "Quadrupole couplings: single H atoms in oxygen vacancies in amorphous In–Ga–Zn oxide (In:Ga:Zn = 2:1:2)", "cell": {"name": "cell 2, site 97", "atoms_with_no_defect": "In28 Ga14 Zn28 O91", "side_Å": 12.71, "film's_density_g/cm³": 6.03}, "charge": "+1", "hydrogen_is": "H on metal", "metals_about_the_vacant_site_in_the_perfect_film": "InGaZn", "atoms_within_4_Å_of_the_defect_or_described_below,_by_their_numbers_in_this_cell,_xyz_in_Å": "the vacant site: 0.00 0.16 -0.10; H 160: 0.00 0.00 0.00; Ga 32: 0.91 -1.27 0.61; Zn 51: -1.41 0.77 1.09; In 14: -0.39 1.92 -1.32; O 106: -0.14 1.81 2.07; O 73: 0.10 -1.21 2.51; O 80: -1.69 -2.11 -0.76; O 75: 1.69 1.56 -1.90; O 155: 2.25 -1.35 -1.13; O 97: 2.48 -0.57 1.44; O 124: -2.33 2.03 -0.11; O 133: -1.73 0.79 -2.46; O 83: 0.66 -3.10 0.56; O 70: -2.72 -0.47 1.68; O 122: 0.48 3.54 -0.31; In 1: -1.97 -1.25 -2.57; Ga 29: 2.37 -0.05 -2.72; In 12: 0.98 0.49 3.42; O 152: 0.74 -0.85 -3.52; In 19: 1.34 3.18 1.57; Zn 58: -1.74 -1.49 3.05; Zn 53: -3.56 -1.43 0.08; Zn 66: -3.56 1.31 -1.52", "nuclei": [{"nucleus": "²H of atom 160", "is": "an H on metal", "neighbours_(and_how_many_O_each_metal_has)": "Ga at 1.68 Å (4 O), Zn at 1.94 Å (3 O), In at 2.36 Å (5 O); nearest O at 2.75 and 2.79 Å", "C_Q_MHz": {"r²SCAN": 0.058, "LAK": 0.06, "HSE06": 0.06}, "η": {"r²SCAN": 0.39, "LAK": 0.39, "HSE06": 0.4}}, {"nucleus": "¹⁷O of atom 124", "is": "the most changed O within 4 Å", "neighbours_(and_how_many_O_each_metal_has)": "Zn at 1.97 Å (3 O), Zn at 2.00 Å (4 O), Zn at 2.00 Å (5 O), In at 2.29 Å (5 O)", "from_the_defect_Å": 2.99, "in_the_perfect_film": "Zn at 1.95 Å (5 O), Zn at 1.96 Å (4 O), Zn at 1.99 Å (4 O), In at 2.40 Å (6 O)", "moved_from_there_Å": 0.06, "in_the_perfect_film_in_r²SCAN": {"C_Q_MHz": 2.59, "η": 0.69}, "C_Q_MHz": {"r²SCAN": -3.37, "LAK": -3.23, "HSE06": -3.53}, "η": {"r²SCAN": 0.63, "LAK": 0.62, "HSE06": 0.61}}, {"nucleus": "⁷¹Ga of atom 32", "is": "the nearest metal to an H on metal", "neighbours": "O at 1.84, 1.91, 2.07 and 2.20 Å; H at 1.68 Å; nearest metal Zn at 2.91 Å", "from_the_defect_Å": 1.68, "in_the_perfect_film": "O at 1.80, 1.85, 1.92, 2.15 and 2.20 Å; nearest metal Zn at 2.94 Å", "moved_from_there_Å": 0.11, "in_the_perfect_film_in_r²SCAN": {"C_Q_MHz": 27.1, "η": 0.98}, "C_Q_MHz": {"r²SCAN": -19.8, "LAK": -20.1, "HSE06": -20.8}, "η": {"r²SCAN": 0.84, "LAK": 0.85, "HSE06": 0.81}}], "other_atoms_within_4_Å": {"columns": "the atom (and its neighbours), its distance from the defect in Å, C_Q in MHz in the perfect film in r²SCAN, the same here in r²SCAN, LAK and HSE06, and η here in r²SCAN", "rows": ["Zn 51 (3 O and 1 H, was 4 O) 1.94 -16.4 33.0 33.3 33.3 0.70", "In 14 (5 O and 1 H, was 6 O) 2.18 254 -237 -238 -253 0.27", "O 106 (In3Zn) 2.73 2.59 -2.10 -1.95 -2.16 0.92", "O 73 (InGaZn2) 2.79 3.51 3.34 3.19 3.45 0.29", "O 80 (In2Zn) 2.81 5.57 4.72 4.36 4.95 0.37", "O 75 (In2Ga, was In3Ga) 2.84 2.74 3.22 2.95 3.48 0.37", "O 155 (InGa3) 2.86 -2.01 -1.56 -1.51 -1.59 0.69", "O 97 (InGa2) 2.92 -2.82 -3.16 -3.04 -3.28 0.50", "O 133 (In2Zn2) 2.99 3.15 3.57 3.43 3.76 0.20", "O 83 (InGaZn) 3.21 4.06 4.12 3.88 4.31 0.85", "O 70 (GaZn3) 3.23 -1.33 1.00 1.03 1.01 0.79", "O 122 (In2Ga) 3.42 5.21 5.58 5.22 5.84 0.30", "In 1 (4 O) 3.46 347 322 317 341 0.09", "Ga 29 (5 O) 3.55 13.7 15.9 16.1 16.4 0.34", "In 12 (5 O) 3.59 -179 -161 -159 -171 0.88", "O 152 (Ga2Zn) 3.65 4.40 4.41 4.13 4.59 0.27", "In 19 (5 O) 3.70 -233 -238 -235 -251 0.64", "Zn 58 (4 O) 3.81 15.1 13.1 13.2 13.3 0.93", "Zn 53 (5 O) 3.84 6.5 6.4 6.5 6.7 0.70", "Zn 66 (4 O) 4.00 30.0 30.0 30.8 30.2 0.04"]}, "run_times": ["r²SCAN ground state, with core levels and field gradients, in VASP, 2 runs (161 atoms): 639 to 1,464 s each on 16 vCPUs (AMD EPYC).", "LAK ground state, with core levels and field gradients, in VASP (161 atoms): 784 s on 16 vCPUs (Intel Xeon).", "HSE06 ground state, with core levels and field gradients, in VASP (161 atoms): 5,214 s on 16 vCPUs (AMD EPYC)."]}